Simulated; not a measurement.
{"formula": "Hf3InCN", "space_group": "P-3m1", "property": "optical response and colour of a metal", "method": {"name": "r²SCAN", "program": "dft", "known_error": "In our tests on 21 metals, its reflectance near 633 nm missed the measured one by 4 percentage points in the median, but by 19 to 28 in copper, TiN and AuAl₂, and in an earlier test by 38 in VN."}, "notes": ["The spectrum is that of independent particles, without local fields or spin–orbit coupling. The free electrons' damping isn't calculated, but taken as 0.1 eV. The transitions between bands are smeared by 0.1 eV, and their lifetimes, which would smooth peaks and dips, are left out.", "A reflectance is a flat surface's at normal incidence, and the colour is that of its mirror reflection in daylight. They and ε are means over polarisations. The film is free-standing and has that mean ε, and the sunlight is AM1.5G. The sphere is far smaller than the wavelength, and a value for a range is a mean over photon energy.", "The lowest plasmon is taken as the first energy at which ε₁ rises through zero with an ε₂ under 2, or under 5 if that zero is sharp. The strongest peak of energy loss can lie far higher. Over 8 eV ε₁ often grazes zero, so the plasmon can be many eV wide, and another zero could have counted. Its energy hasn't been tested against measurement."], "structure": {"cell": {"a": 3.276, "c": 19.932}, "sites": [["Hf", "1a", 0, 0, 0], ["Hf", "1b", 0, 0, 0.5], ["Hf", "2d", "1/3", "2/3", 0.126], ["Hf", "2d", "1/3", "2/3", 0.3724], ["In", "2c", 0, 0, 0.2476], ["C", "2d", "1/3", "2/3", 0.5697], ["N", "2d", "1/3", "2/3", 0.9361]], "relaxed_in": "r²SCAN", "starting_structure": "a calculated one from the Open Quantum Materials Database"}, "values": {"unscreened_plasma_energy_of_free_electrons_eV": 2.99, "least_unscreened_plasma_energy_over_polarisations_eV": 1.47, "polarisation_of_plasmon_and_onset": "across c", "lowest_plasmon_eV": 15.52, "interband_onset_eV": null, "reflectance_percent": {"450 nm": 48, "550 nm": 53, "633 nm": 53, "650 nm": 53}, "permittivity_at_633_nm": {"ε1": 1.6, "ε2": 20}, "interband_ε2": {"0.5 eV": 59, "0.75 eV": 38, "1 eV": 31, "1.25 eV": 25, "1.5 eV": 25, "2 eV": 20, "3 eV": 14, "5 eV": 7.8}, "colour_CIELAB": {"L*": 78, "a*": -1, "b*": 4, "C*": 5}, "sunlight_absorbed_by_an_opaque_piece_percent": 45, "daylight_through_a_10_nm_film_percent": 24, "width_of_hyperbolic_range_eV": 0.0, "absorption_of_a_small_sphere_in_water_um2_per_um3": {"400 to 700 nm": 16, "700 to 1350 nm": 5.1}, "mean_interband_ε2_from_800_to_2500_nm": 33}, "ground_state": {"method": "r²SCAN", "program": "dft", "energy_above_hull_meV_per_atom": 44, "magnetic_order": "none"}, "notes_on_the_results": {"notes": ["The free electrons' plasma energy is 2.99 eV (3.5 across c and 1.5 along c). The plasmon is given for light polarised across c, where the crystal conducts best. That polarisation's ε₁ first rises through zero at 0.77 eV, but with an ε₂ of 42 that is too damped to count as a plasmon. The lowest zero that is sharp, or has little loss, is the plasmon at 15.52 eV.", "For light polarised across c, the ε₂ of the transitions between bands is already over 1 at 0.3 eV, the lowest energy that is looked at, so no onset is given. A clear window, in which it stays under 1 just above the plasmon, is looked for only where the plasmon lies under 5 eV.", "At 633 nm, by axis, ε is −1.1 + 20i across c and 6.9 + 18i along c. Depending on the polarisation, it reflects 55% across c and 48% along c, a contrast of 7 points.", "The absorption of a small sphere of it in water has no strong, clear peak between 0.5 and 5 eV, but rises to 54 μm² per μm³ by 5 eV. The sphere's plasmon needs ε₁ near −3.5 and a small ε₂.", "From 6.42 eV to 7.24 eV, ε₁ is negative for one polarisation and positive for another, and that is the widest of several such stretches. But to count as hyperbolic it has to be larger in size than ε₂ in both, and no such range is 0.05 eV wide. Within that stretch it comes nearest at 6.85 eV, where ε is 0.40 + 6.5i across c and −0.48 + 7.1i along c."]}, "run_times": {"this_property": ["r²SCAN single point with independent-particle optics (12 atoms, 441 k-points, 188 bands, k·p interpolation between the k-points): 3.9 min on 4 vCPUs (Intel Xeon)."]}}